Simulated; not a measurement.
{"step": "H in the O vacancy + H on a nearby anion → the vacancy + H₂, in a cell of charge +2", "site": "a vacancy of O", "place": "0.8 Å into the amorphous HfO₂ from interface 1, amorphous In₃GaZn₂O₈ under amorphous HfO₂", "stack": "amorphous HfO₂ on amorphous In₃GaZn₂O₈", "series": ["the reactions of one O vacancy (at O210, a vacancy of O) in a stack of amorphous HfO₂ on amorphous In₃GaZn₂O₈, by the reagent", "the step H in the O vacancy + H on a nearby anion → the vacancy + H₂, in a cell of charge +2, at the O vacancy of amorphous HfO₂ in a stack of amorphous HfO₂ on amorphous In₃GaZn₂O₈, by its depth at interface 1, amorphous In₃GaZn₂O₈ under amorphous HfO₂", "H in the O vacancy + H on a nearby anion → the vacancy + H₂, in a cell of charge +2, at the vacancy that O210 leaves in a stack of amorphous HfO₂ on amorphous InGa₃Zn₂O₈, and in stacks made from the same glass, by the channel's share of In among In and Ga"], "model": "The clean cell has 260 atoms and is 11.0 × 11.0 Å in the plane. It repeats 14 Å of amorphous In₃GaZn₂O₈ and 12 Å of amorphous HfO₂, with no vacuum. The periodic stack has 14 Å of amorphous In₃GaZn₂O₈ and 12 Å of amorphous HfO₂, with two abrupt interfaces and no hydrogen. Both glasses were melted and quenched together, with walls to keep their cations from mixing, on the learned potential NEP89, and then annealed on the learned potential PET-MAD, while a restraint kept the layers from polarising along the normal. This one was chosen from 8 that r²SCAN relaxed, by their energies, gaps, built-in fields and odd coordinations. It was quenched as InGaZnO₄, and In then replaced half of the Ga, evenly in depth and on the sites with more neighbours. r²SCAN aged it by keeping whichever of 812 local disturbances lowered it, and relaxed its atoms and its period at a fixed area. The glass rearranged on that replacement, with atoms moving by up to 2.3 Å, so a site may have other neighbours than in the InGaZnO₄ stack. The disorder of so small a cell leaves a built-in field of about 0.4 V/nm in the amorphous In₃GaZn₂O₈, in r²SCAN. It is one model of many possible local structures.", "method": "Plane-wave PAW DFT in our DFT code, with waves that fade out about a cutoff of 510 eV and end at 561, the one k-point (¼, ¼, ¼) and 0.01 eV of Gaussian smearing. A model of springs sketched routes for this step, with its possible partners and the sides from which they meet. A learned potential followed those, and proposed 4 routes. The meta-GGA r²SCAN took a single point at each one's top, and relaxed the ends of the lowest 3, with all atoms free in a fixed lattice. It ran a climbing-image nudged elastic band of five inner images on 1 of them. The screened hybrid HSE06 then relaxed that route's ends and band again. The values in the double range-separated hybrid HISS are single points on HSE06's structures. A charge's periodic images are removed by this study's own solution of Komsa and Pasquarello's model for layered dielectrics. In each structure that model's Gaussian charge was moved across the layers by its fitted dipole over that charge, and by 4 Å at most. The dipole was fitted again there, and that correction is the one used unless it gave a lower energy. A band edge is the bulk's in the same functional, lined up by the potential in its layer. Every functional's start, top and end were solved with a search for lower electronic states. This is one step at one site of one model, and another mechanism can be lower. The energies have no vibrations, tunnelling or temperature.", "known_errors": "Against 10 measured activation energies of H₂'s reaction with dangling bonds and of the H's loss, with zero-point terms, HSE06 was 0.35 eV off on average (16% of their size). That missed our marks, but beat predicting no change between like cases. The others' mean misses were: HISS 0.36 eV (17%), r²SCAN 0.39 eV (18%). At the Si and Ge of a channel, its barriers counted from H₂ in the gas were on average 0.33 eV too low (21%), and its energies to free an H atom 0.48 eV too high (18%). Some of the measured barriers count from H₂ dissolved in the oxide, which could move that first error by 0.1 eV (6%) either way. Those are all in Si, SiGe, SiC or SiO₂, and no other material's, passivant's or step's energy was checked. In 162 cases drawn at random, a wider search from another seed found a top over 0.1 eV lower in r²SCAN for 11, by up to 1.05 eV (65% of its barrier). In 124 cases, VASP's r²SCAN barrier on the same structures differed by 0.01 eV on average (0.9%).", "notes": ["In HSE06 O201 has left its own site at the end, and lies 0.2 Å from the vacancy's. So the vacancy has moved, and the energies that use the end include that move.", "In HSE06 an atom over 5 Å away moves by over 0.4 Å between the ends, so the energies may include a change in the stack itself.", "In r²SCAN another route's start, with the reactants placed otherwise, lies 0.22 eV under this one's, so the barrier from there is that much higher.", "The two paths differ in whether In5–O260, In15–O250, Ga11–O257 and Zn42–O260 change, so some of the functionals' spread may come from that."], "conventions": "The reaction energy is the end's less the start's. Each is this route's own local minimum, with the reactants or the products side by side, and their lowest form can lie well under it. Atoms keep their numbers in the clean stack, but for added ones and the site's own H, which follow those, and z runs across the layers. Each near atom is given in one periodic image, so a bond may cross the cell's edge. An IAO charge is an atom's charge in our DFT code's intrinsic atomic orbitals. This thin cell's gap is wider than the bulk's, so it can hold a carrier on atoms that it would leave in a thick layer.", "bonds_in_HSE06": {"broken": ["In5–O260", "Ga11–O195", "In15–O250", "Hf167–O201", "Hf173–H261", "Hf174–H261", "O257–H262"], "formed": ["In5–O191", "Ga11–O257", "Zn42–O260", "Hf144–O195", "Hf161–O201", "Hf174–O221", "H261–H262"]}, "barrier_eV": {"r²SCAN": 0.14}, "reverse_barrier_eV": {"HSE06": 0.85, "HISS": 0.77, "r²SCAN": 1.01}, "reaction_energy_eV": {"HSE06": -0.76, "HISS": -0.75, "r²SCAN": -0.87}, "agreement_of_the_functionals": {"spread_of_the_barrier": "0.12 eV, or 133% of HSE06's barrier", "all_give_the_reaction_energy_one_sign": true}, "paths": {"HSE06": {"distance_along_it_angstrom": [0.0, 1.43, 2.45, 3.73, 4.82, 5.77, 6.72], "uncorrected_energy_eV": [0.0, 0.16, -0.09, -0.38, -0.46, -0.63, -0.74], "lengths_angstrom": {"In5–O191": [3.17, 3.14, 3.21, 3.23, 3.07, 2.88, 2.29], "In5–O260": [2.19, 2.19, 2.17, 2.15, 2.2, 2.25, 2.75], "Ga11–O195": [2.07, 2.19, 2.64, 2.9, 2.92, 3.0, 3.0], "Ga11–O257": [2.31, 2.1, 1.95, 1.9, 1.9, 1.84, 1.83], "In15–O250": [2.39, 2.43, 2.45, 2.43, 2.45, 2.54, 2.73], "Zn42–O260": [2.48, 2.51, 2.57, 2.65, 2.46, 2.39, 2.12], "Hf144–O195": [3.14, 3.04, 2.77, 2.53, 2.51, 2.46, 2.49], "Hf161–O201": [4.66, 4.34, 4.08, 3.46, 2.93, 2.38, 2.29], "Hf161–H261": [2.27, 1.95, 1.87, 1.8, 1.84, 2.03, 2.12], "Hf167–O201": [2.29, 2.52, 2.95, 3.73, 4.01, 4.23, 4.27], "Hf173–H261": [2.18, 3.08, 3.36, 3.84, 4.39, 4.67, 4.79], "Hf174–O221": [3.54, 2.78, 2.18, 2.1, 2.1, 2.19, 2.2], "Hf174–H261": [2.33, 2.49, 2.9, 3.13, 3.37, 3.45, 3.49], "O257–H262": [0.96, 0.97, 1.0, 1.03, 1.04, 1.68, 1.91], "H261–H262": [2.47, 1.73, 1.33, 1.15, 1.17, 0.78, 0.76]}}, "r²SCAN": {"distance_along_it_angstrom": [0.0, 1.51, 2.44, 3.54, 4.55, 5.59, 6.55], "uncorrected_energy_eV": [0.0, 0.2, 0.02, -0.27, -0.42, -0.57, -0.85], "lengths_angstrom": {"In5–O191": [2.98, 2.92, 3.02, 3.1, 3.04, 2.84, 2.48], "Ga11–O195": [2.11, 2.27, 2.72, 2.9, 2.9, 2.99, 3.01], "Hf144–O195": [3.11, 2.98, 2.69, 2.54, 2.54, 2.48, 2.46], "Hf161–O201": [4.65, 4.31, 4.15, 3.56, 3.11, 2.43, 2.28], "Hf161–H261": [2.26, 1.96, 1.88, 1.82, 1.82, 1.95, 2.13], "Hf167–O201": [2.28, 2.49, 2.81, 3.61, 3.93, 4.21, 4.28], "Hf173–H261": [2.2, 3.08, 3.34, 3.64, 4.24, 4.53, 4.78], "Hf174–O221": [3.58, 2.69, 2.2, 2.11, 2.1, 2.15, 2.21], "Hf174–H261": [2.3, 2.43, 2.83, 3.01, 3.28, 3.31, 3.47], "O257–H262": [0.97, 0.97, 1.01, 1.05, 1.05, 1.41, 1.93], "H261–H262": [2.5, 1.79, 1.37, 1.15, 1.13, 0.84, 0.76]}}}, "hydrogen's_vibrations_in_r²SCAN": {"moving_atoms_with_all_others_held": ["H261", "H262"], "harmonic_modes_per_cm": {"start": [631, 806, 854, 914, 1087, 3574], "top": [635, 709, 847, 939, 1377, 3516], "end": [302, 338, 623, 1020, 1090, 4097]}, "note": "The top's unstable mode needs atoms that are held here, so it isn't among these, and the top's zero-point term keeps a mode too many.", "zero_point_energy_to_add_eV": {"barrier": {"H": 0.01, "D": 0.007}, "reverse_barrier": {"H": 0.034, "D": 0.024}, "reaction_energy": {"H": -0.024, "D": -0.017}}}, "rates": {"about": "Estimates as (kT/h) exp(−barrier/kT), with any zero-point term above, and with no entropy or tunnelling. They are for atoms that already lie as at that end, so the supply of a reactant isn't in them. A barrier under 0.15 eV has none, nor has a path with no top between its ends, or an end that is held or that lies over a dip. The isotope ratio is from the harmonic partition functions of the modes above. An error of 0.1 eV is a factor of 18 at 125 °C, and of 6 at 400 °C.", "forward at 125 °C": {"log10_per_second": {"r²SCAN": 11.0}, "rate_over_that_with_D_for_every_moving_H": 0.9}, "forward at 400 °C": {"log10_per_second": {"r²SCAN": 12.0}, "rate_over_that_with_D_for_every_moving_H": 1.0}, "reverse at 125 °C": {"log10_per_second": {"HSE06": 1.7, "HISS": 2.7, "r²SCAN": -0.3}, "spread_in_decades": 3.0, "rate_over_that_with_D_for_every_moving_H": 1.0}, "reverse at 400 °C": {"log10_per_second": {"HSE06": 6.5, "HISS": 7.1, "r²SCAN": 5.3}, "spread_in_decades": 1.8, "rate_over_that_with_D_for_every_moving_H": 1.0}}, "electrons_in_HSE06": {"gap of amorphous In₃GaZn₂O₈, eV": 2.26, "start": {"iao_charges": {"H261": -0.34, "H262": 0.39, "Hf173": 1.49, "Hf161": 1.57, "Hf174": 1.52, "O257": -0.87}, "localised orbitals over the valence edge of amorphous In₃GaZn₂O₈": [{"eV": 4.25, "spin": "both", "filling": 0.0, "largest_shares": {"Hf161": 0.14, "H261": 0.03, "Hf173": 0.02}}]}, "top": {"iao_charges": {"H261": -0.35, "H262": 0.38, "Hf173": 1.55, "Hf161": 1.51, "Hf174": 1.57, "O257": -0.84}, "localised orbitals over the valence edge of amorphous In₃GaZn₂O₈": [{"eV": 4.78, "spin": "both", "filling": 0.0, "largest_shares": {"Hf173": 0.17, "Hf161": 0.09, "H261": 0.06, "Hf172": 0.03}}]}, "end": {"iao_charges": {"H261": 0.03, "H262": 0.08, "Hf173": 1.5, "Hf161": 1.56, "Hf174": 1.59, "O257": -0.93}, "localised orbitals over the valence edge of amorphous In₃GaZn₂O₈": [{"eV": 4.56, "spin": "both", "filling": 0.0, "largest_shares": {"Hf174": 0.1, "Hf164": 0.07, "Hf173": 0.06, "O221": 0.04}}]}}, "ends_in_HSE06": {"start": [{"atom": "H261", "bonds_angstrom": {"Hf173": 2.184, "Hf161": 2.274, "Hf174": 2.33}, "bond_angles_degrees": [97.9, 110.4, 126.9]}, {"atom": "H262", "bonds_angstrom": {"O257": 0.964}}, {"atom": "Hf173", "bonds_angstrom": {"O136": 2.006, "O243": 2.132, "O139": 2.17, "O229": 2.171, "H261": 2.184, "O201": 2.186, "O89": 2.288, "O64": 2.683}}, {"atom": "Hf161", "bonds_angstrom": {"O76": 1.996, "O72": 2.079, "O213": 2.085, "O229": 2.136, "O104": 2.186, "H261": 2.274}}, {"atom": "Hf174", "bonds_angstrom": {"O201": 1.942, "O117": 1.957, "O137": 2.076, "O130": 2.103, "O257": 2.153, "H261": 2.33}}, {"atom": "O257", "bonds_angstrom": {"H262": 0.964, "Zn51": 1.993, "Hf174": 2.153}, "bond_angles_degrees": [107.4, 122.6, 123.7]}], "end": [{"atom": "H261", "bonds_angstrom": {"H262": 0.762, "Hf161": 2.123}, "bond_angles_degrees": [82.7]}, {"atom": "H262", "bonds_angstrom": {"H261": 0.762}}, {"atom": "Hf173", "bonds_angstrom": {"O136": 1.934, "O201": 2.032, "O229": 2.161, "O243": 2.176, "O139": 2.216, "O89": 2.277, "O64": 2.676}}, {"atom": "Hf161", "bonds_angstrom": {"O76": 2.029, "O72": 2.097, "O229": 2.117, "H261": 2.123, "O213": 2.146, "O104": 2.233, "O201": 2.292}}, {"atom": "Hf174", "bonds_angstrom": {"O117": 2.026, "O257": 2.044, "O137": 2.073, "O201": 2.133, "O130": 2.158, "O221": 2.202}}, {"atom": "O257", "bonds_angstrom": {"Ga11": 1.828, "Zn51": 1.926, "Hf174": 2.044}, "bond_angles_degrees": [98.0, 121.1, 136.5]}]}, "near_atoms_in_HSE06_angstrom": {"start": {"H262": [-0.18, 0.06, -0.33], "O257": [0.28, 0.68, 0.25], "H261": [-0.81, -1.3, 1.63], "O78": [-1.93, 0.85, -1.26], "Zn51": [2.07, 1.04, -0.55], "Ga11": [-1.39, 2.21, -0.19], "Hf174": [-0.14, 0.81, 2.36], "O104": [-0.54, -2.3, -1.13], "O114": [2.51, -0.53, -1.65], "Hf161": [0.5, -2.9, 0.69], "In28": [-2.45, -1.28, -1.51], "O130": [-1.59, 2.16, 1.65], "O137": [1.48, -0.39, 2.84], "O191": [-0.31, 3.53, -0.78], "O113": [3.16, 1.45, 0.96], "O201": [-1.21, 0.11, 3.81], "O117": [1.0, 2.31, 2.91], "O63": [-3.28, -2.17, 0.17], "O72": [2.15, -2.77, 1.95], "O213": [2.12, -3.56, -0.43], "O229": [-0.12, -3.31, 2.7], "In33": [2.55, -2.66, -2.21], "O76": [-0.73, -4.39, 0.2], "O195": [-3.18, 3.25, -0.2], "Hf173": [-1.65, -2.01, 3.52], "Ga19": [-0.87, -4.11, -1.87], "Zn60": [3.86, -2.43, 1.31], "O89": [-3.47, -0.81, 2.81], "O139": [-0.01, -1.89, 4.92], "O221": [-0.06, 1.67, 5.79], "O136": [-2.85, -3.48, 2.87], "Hf144": [5.04, 2.34, 0.94], "In5": [-2.35, 4.2, -3.11], "Hf167": [-0.71, -0.15, 6.04], "O250": [-2.47, -5.14, -1.9], "O243": [-2.61, -1.24, 5.26], "O64": [-1.48, -4.19, 5.07], "In15": [-4.4, 5.04, -0.75], "Zn42": [-4.71, 3.32, -4.44], "O260": [-2.96, 4.97, -5.07]}, "top, those over 0.1 Å from the start": {"H262": [0.0, 0.0, 0.0], "O257": [0.32, 0.86, 0.31], "H261": [-0.37, -1.26, 1.12], "Ga11": [-1.29, 2.13, -0.15], "Hf174": [-0.1, 0.83, 2.45], "O104": [-0.52, -2.4, -1.24], "O201": [-1.29, -0.24, 3.54], "O117": [1.14, 2.33, 2.82], "O213": [2.22, -3.52, -0.42], "O229": [-0.22, -3.26, 2.7], "Hf173": [-1.78, -2.22, 3.69], "O89": [-3.65, -1.01, 2.92], "O221": [-0.21, 1.54, 5.14], "O136": [-2.92, -3.61, 2.83], "O243": [-2.63, -1.18, 5.36], "O64": [-1.54, -4.09, 5.04]}, "end, those over 0.1 Å from the start": {"H262": [1.0, -0.83, 0.28], "O257": [0.49, 1.0, 0.46], "H261": [1.6, -1.24, 0.06], "Zn51": [2.14, 1.11, -0.53], "Ga11": [-1.01, 1.89, -0.1], "Hf174": [-0.05, 0.74, 2.42], "O114": [2.58, -0.45, -1.67], "Hf161": [0.41, -2.85, 0.78], "O130": [-1.61, 2.04, 1.69], "O137": [1.6, -0.42, 2.9], "O191": [-0.72, 3.52, -0.92], "O113": [3.37, 1.38, 0.94], "O201": [-0.74, -1.21, 1.9], "O117": [1.27, 2.24, 2.77], "O229": [-0.15, -3.52, 2.71], "O195": [-3.69, 3.22, 0.02], "Hf173": [-1.7, -2.18, 3.41], "O221": [-0.35, 1.13, 4.56], "O136": [-2.88, -3.58, 2.8], "Hf144": [5.15, 2.38, 0.92], "In5": [-2.16, 4.08, -2.61], "Hf167": [-0.7, -0.26, 6.06], "O243": [-2.5, -1.12, 5.13], "O64": [-1.5, -4.31, 5.02], "In15": [-4.68, 5.05, -0.63], "Zn42": [-4.51, 3.51, -4.45], "O260": [-3.05, 4.9, -5.08]}}, "run_times": ["r²SCAN relaxation in our DFT code (260 atoms): 135 s on 16 vCPUs (AMD EPYC).", "r²SCAN single point with a search for lower states in our DFT code, 4 runs (260 to 261 atoms): 175 to 403 s each on 32 vCPUs (AMD EPYC, Intel Xeon).", "sketches of the reaction's routes from a model of springs: 5 s on 2 vCPUs (AMD EPYC).", "searches for saddles and their ends with a learned potential, and not DFT (261 atoms): 113 s on one shared H100.", "r²SCAN single point in our DFT code, 4 runs (261 atoms): 73 to 107 s each on 16 vCPUs (AMD EPYC, Intel Xeon).", "r²SCAN relaxation of a reaction's end in our DFT code, 6 runs (261 atoms): 194 to 307 s each on 16 vCPUs (AMD EPYC, Intel Xeon).", "r²SCAN elastic band in our DFT code (261 atoms): 1,392 s on 32 vCPUs (Intel Xeon).", "HSE06 relaxation in our DFT code (260 atoms): 35 s on one H200.", "HSE06 single point with a search for lower states in our DFT code (260 atoms): 1,199 s on 32 vCPUs (AMD EPYC).", "HSE06 relaxation of a reaction's end in our DFT code, 2 runs (261 atoms): 27 to 33 s each on one H200.", "HSE06 elastic band in our DFT code (261 atoms): 193 s on one H200.", "HSE06 single point with a search for lower states in our DFT code, 3 runs (261 atoms): 59 to 63 s each on one H200.", "HISS single point with a search for lower states in our DFT code, 3 runs (261 atoms): 84 to 96 s each on one H200.", "HISS single point with a search for lower states in our DFT code (260 atoms): 1,479 s on 32 vCPUs (AMD EPYC).", "r²SCAN displacements of hydrogen in our DFT code, 3 runs (261 atoms): 507 to 1,037 s each on 16 vCPUs (AMD EPYC, Intel Xeon)."]}